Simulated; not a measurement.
{"formula": "SrHfSiO5", "space_group": "C2/c", "property": "infrared spectrum", "method": {"name": "r²SCAN, from the harmonic vibrations at Γ and the Born charges", "program": "dft", "known_error": "In our tests of r²SCAN on 200 measured infrared and Raman lines of 41 crystals, half of the frequencies were within 1.6% and nine in ten within 7%, soft ones worst, but no intensity was compared with a measurement."}, "notes": ["By symmetry, the optical modes are 9Ag + 12Bg, seen in Raman spectra alone; and 11Au + 13Bu, seen in infrared spectra alone.", "Only a few kinds of bond are examined in naming a mode's motion, so it may also stretch others.", "The lines are at their harmonic, transverse frequencies. Stability away from Γ wasn't calculated. Intensities are areas, averaged over directions and for a mole of the formula as it's written. A relative one has the largest as 100, and is null where symmetry forbids the line. Brackets give the direction of the field that is absorbed. Only the main shares of the kinetic energy are given.", "The values leave out spin–orbit coupling.", "The remaining notes are on the crystal's structure and ground state.", "The gap in r²SCAN is typically 20 to 30% too narrow, by our tests."], "caution": "Some of these results are doubtful; see the notes after them.", "structure": {"cell": {"a": 6.871, "b": 9.138, "c": 7.437, "beta": 113.7}, "sites": [["Sr", "4e", 0, 0.334, 0.25], ["Hf", "4a", 0, 0, 0], ["Si", "4e", 0, 0.6833, 0.25], ["O", "4e", 0, 0.0766, 0.25], ["O", "8f", 0.0956, 0.2129, 0.6234], ["O", "8f", 0.1809, 0.4265, 0.9016]], "relaxed_in": "r²SCAN", "starting_structure": "a calculated one from the Alexandria database"}, "values": {"infrared_active_lines": 24, "strongest_line_cm-1": 578, "its_intensity_km_per_mol": 1262, "total_intensity_km_per_mol": 7484, "highest_polar_longitudinal_frequency_cm-1": 981, "lines": [{"frequency_cm-1": 30, "symmetry": "Bu (⊥ b)", "relative_intensity": 5, "raman_active": false, "kinetic_energy": "Sr 68%, Hf 24%"}, {"frequency_cm-1": 46, "symmetry": "Bg", "relative_intensity": null, "raman_active": true, "kinetic_energy": "Sr 93%"}, {"frequency_cm-1": 103, "symmetry": "Bg", "relative_intensity": null, "raman_active": true, "kinetic_energy": "O 78%, Si 16%"}, {"frequency_cm-1": 111, "symmetry": "Au (∥ b)", "relative_intensity": 0, "raman_active": false, "kinetic_energy": "Hf 78%"}, {"frequency_cm-1": 112, "symmetry": "Bu (⊥ b)", "relative_intensity": 2, "raman_active": false, "kinetic_energy": "Hf 63%, Sr 23%"}, {"frequency_cm-1": 152, "symmetry": "Bu (⊥ b)", "relative_intensity": 18, "raman_active": false, "kinetic_energy": "O 59%, Sr 23%, Hf 17%"}, {"frequency_cm-1": 156, "symmetry": "Ag", "relative_intensity": null, "raman_active": true, "kinetic_energy": "Sr 70%, O 24%"}, {"frequency_cm-1": 158, "symmetry": "Bg", "relative_intensity": null, "raman_active": true, "kinetic_energy": "Sr 94%"}, {"frequency_cm-1": 174, "symmetry": "Bu (⊥ b)", "relative_intensity": 11, "raman_active": false, "kinetic_energy": "Hf 37%, O 31%, Sr 20%"}, {"frequency_cm-1": 180, "symmetry": "Au (∥ b)", "relative_intensity": 0, "raman_active": false, "kinetic_energy": "Hf 67%, Sr 25%"}, {"frequency_cm-1": 201, "symmetry": "Bu (⊥ b)", "relative_intensity": 30, "raman_active": false, "kinetic_energy": "O 50%, Hf 34%"}, {"frequency_cm-1": 207, "symmetry": "Bg", "relative_intensity": null, "raman_active": true, "kinetic_energy": "O 95%", "motion": "turns SiO₄ groups"}, {"frequency_cm-1": 231, "symmetry": "Au (∥ b)", "relative_intensity": 0, "raman_active": false, "kinetic_energy": "O 55%, Hf 34%"}, {"frequency_cm-1": 239, "symmetry": "Bu (⊥ b)", "relative_intensity": 6, "raman_active": false, "kinetic_energy": "O 84%", "motion": "turns SiO₄ groups"}, {"frequency_cm-1": 251, "symmetry": "Ag", "relative_intensity": null, "raman_active": true, "kinetic_energy": "O 64%, Sr 28%"}, {"frequency_cm-1": 254, "symmetry": "Bu (⊥ b)", "relative_intensity": 28, "raman_active": false, "kinetic_energy": "O 65%, Hf 16%", "motion": "shifts SiO₄ groups"}, {"frequency_cm-1": 257, "symmetry": "Au (∥ b)", "relative_intensity": 22, "raman_active": false, "kinetic_energy": "O 41%, Sr 30%, Hf 29%"}, {"frequency_cm-1": 277, "symmetry": "Bg", "relative_intensity": null, "raman_active": true, "kinetic_energy": "O 82%, Si 17%"}, {"frequency_cm-1": 277, "symmetry": "Au (∥ b)", "relative_intensity": 25, "raman_active": false, "kinetic_energy": "O 62%, Hf 23%"}, {"frequency_cm-1": 307, "symmetry": "Ag", "relative_intensity": null, "raman_active": true, "kinetic_energy": "O 86%"}, {"frequency_cm-1": 312, "symmetry": "Bg", "relative_intensity": null, "raman_active": true, "kinetic_energy": "O 73%, Si 25%", "motion": "shifts SiO₄ groups"}, {"frequency_cm-1": 318, "symmetry": "Bu (⊥ b)", "relative_intensity": 5, "raman_active": false, "kinetic_energy": "O 98%", "motion": "turns SiO₄ groups"}, {"frequency_cm-1": 339, "symmetry": "Bg", "relative_intensity": null, "raman_active": true, "kinetic_energy": "O 88%"}, {"frequency_cm-1": 373, "symmetry": "Ag", "relative_intensity": null, "raman_active": true, "kinetic_energy": "O 99%", "motion": "bends SiO₄ groups"}, {"frequency_cm-1": 386, "symmetry": "Au (∥ b)", "relative_intensity": 27, "raman_active": false, "kinetic_energy": "O 96%", "motion": "bends SiO₄ groups"}, {"frequency_cm-1": 421, "symmetry": "Au (∥ b)", "relative_intensity": 8, "raman_active": false, "kinetic_energy": "O 92%", "motion": "bends SiO₄ groups"}, {"frequency_cm-1": 426, "symmetry": "Ag", "relative_intensity": null, "raman_active": true, "kinetic_energy": "O 98%", "motion": "bends SiO₄ groups"}, {"frequency_cm-1": 480, "symmetry": "Bu (⊥ b)", "relative_intensity": 16, "raman_active": false, "kinetic_energy": "O 66%, Si 33%", "motion": "bends SiO₄ groups"}, {"frequency_cm-1": 483, "symmetry": "Au (∥ b)", "relative_intensity": 7, "raman_active": false, "kinetic_energy": "O 89%"}, {"frequency_cm-1": 494, "symmetry": "Ag", "relative_intensity": null, "raman_active": true, "kinetic_energy": "O 92%"}, {"frequency_cm-1": 521, "symmetry": "Au (∥ b)", "relative_intensity": 3, "raman_active": false, "kinetic_energy": "O 70%, Si 28%", "motion": "bends SiO₄ groups"}, {"frequency_cm-1": 533, "symmetry": "Bu (⊥ b)", "relative_intensity": 23, "raman_active": false, "kinetic_energy": "O 71%, Si 27%", "motion": "bends SiO₄ groups"}, {"frequency_cm-1": 536, "symmetry": "Bg", "relative_intensity": null, "raman_active": true, "kinetic_energy": "O 79%, Si 21%", "motion": "bends SiO₄ groups"}, {"frequency_cm-1": 550, "symmetry": "Bg", "relative_intensity": null, "raman_active": true, "kinetic_energy": "O 73%, Si 26%", "motion": "bends SiO₄ groups"}, {"frequency_cm-1": 560, "symmetry": "Ag", "relative_intensity": null, "raman_active": true, "kinetic_energy": "O 79%, Si 20%", "motion": "bends SiO₄ groups"}, {"frequency_cm-1": 578, "symmetry": "Bu (⊥ b)", "relative_intensity": 100, "raman_active": false, "kinetic_energy": "O 97%", "motion": "stretches Hf–O"}, {"frequency_cm-1": 784, "symmetry": "Bg", "relative_intensity": null, "raman_active": true, "kinetic_energy": "O 87%", "motion": "stretches Hf–O"}, {"frequency_cm-1": 831, "symmetry": "Bu (⊥ b)", "relative_intensity": 87, "raman_active": false, "kinetic_energy": "O 56%, Si 44%", "motion": "stretches Si–O antisymmetrically"}, {"frequency_cm-1": 842, "symmetry": "Au (∥ b)", "relative_intensity": 50, "raman_active": false, "kinetic_energy": "O 79%, Si 21%", "motion": "stretches Si–O"}, {"frequency_cm-1": 852, "symmetry": "Bg", "relative_intensity": null, "raman_active": true, "kinetic_energy": "O 60%, Si 40%", "motion": "stretches Si–O antisymmetrically"}, {"frequency_cm-1": 852, "symmetry": "Bu (⊥ b)", "relative_intensity": 68, "raman_active": false, "kinetic_energy": "O 60%, Si 40%", "motion": "stretches Si–O antisymmetrically"}, {"frequency_cm-1": 864, "symmetry": "Ag", "relative_intensity": null, "raman_active": true, "kinetic_energy": "O 74%, Si 26%", "motion": "stretches Si–O"}, {"frequency_cm-1": 874, "symmetry": "Au (∥ b)", "relative_intensity": 50, "raman_active": false, "kinetic_energy": "O 75%, Si 25%", "motion": "stretches Si–O"}, {"frequency_cm-1": 893, "symmetry": "Ag", "relative_intensity": null, "raman_active": true, "kinetic_energy": "O 84%, Si 16%", "motion": "stretches Si–O"}, {"frequency_cm-1": 965, "symmetry": "Bg", "relative_intensity": null, "raman_active": true, "kinetic_energy": "O 73%, Si 27%", "motion": "stretches Si–O antisymmetrically"}]}, "ground_state": {"method": "r²SCAN", "program": "dft", "energy_above_hull_meV_per_atom": 8, "magnetic_order": "none"}, "notes_on_the_results": {"notes": ["The second strongest line, at 831 cm⁻¹, is 87% as strong as the strongest, so a small error could make them change places.", "The Born charges, as means over directions and each element's atoms, are 2.49 for Sr, 5.30 for Hf, 3.44 for Si and −2.25 for O. A line's dipole needn't follow from the mean Born charges, since their principal values run from 4.39 to 6.44 for Hf and from −4.75 to −1.23 for O."]}, "run_times": {"this_property": ["r²SCAN DFPT Γ-point phonons, permittivity and Born charges with their ground state (16 atoms, 45 k-points, further k-points of its own for the field's response): 34 s on 16 vCPUs (AMD EPYC)."]}}